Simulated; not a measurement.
{"formula": "Gd2Hf2O7", "space_group": "Fd-3m", "property": "Mössbauer parameters", "of": {"nucleus": "155Gd"}, "method": {"name": "r²SCAN", "program": "dft", "known_error": "In our tests its isomer shifts missed 17 measured ones by 0.02 mm/s on average, of a range of 0.7."}, "notes": ["The parameters are for atoms at rest. Velocities are for the γ ray of 86.5 keV. The coupling is eQVzz, for the ground level's tabulated quadrupole moment Q of +1270 mb (Stone, IAEA, INDC(NDS)-0833, 2021).", "The isomer shift is against a source in SmPd₃, from the density at the nucleus by a straight line that is fitted to the measured shifts of 17 sites. Thirteen of those sites are in closely related silicides, and none is in an oxide. In our tests on three metals, Vzz was 0.4 to 1.6 times the measured one.", "Spin–orbit coupling is left out, which can move the gradients at and beside Gd and Hf. In our tests it moved some heavy elements' by next to nothing, and Bi's in Bi₂Se₃ by over half.", "The gradients are those of the magnetic state, whose order, uneven filling of the orbitals or slight distortion can give a site a gradient or an asymmetry that the structure's symmetry forbids.", "The remaining notes are on the crystal's structure and ground state.", "The gap in r²SCAN is typically 20 to 30% too narrow, by our tests.", "r²SCAN can choose the wrong magnetic order, or give one to a crystal that really has none."], "values": {"sites": {"Gd": {"isomer_shift_mm_per_s": 0.62, "quadrupole_coupling_mm_per_s": -8.83, "Vzz_1e21_V_per_m2": -20.1, "asymmetry": 0, "Vzz_axis": "along ⟨111⟩ (towards a neighbouring O)"}}}, "structure": {"origin_choice": 2, "cell": {"a": 10.536}, "sites": [["Gd", "16c", 0, 0, 0], ["Hf", "16d", 0.5, 0.5, 0.5], ["O", "8a", 0.125, 0.125, 0.125], ["O", "48f", 0.4139, 0.125, 0.125]], "relaxed_in": "r²SCAN", "starting_structure": "a calculated one from the Materials Project"}, "ground_state": {"method": "r²SCAN", "program": "dft", "energy_above_hull_meV_per_atom": 0, "magnetic_order": "antiferromagnetic"}, "notes_on_the_results": {"notes": ["No hyperfine field is given, since in our tests at Eu and Gd its contact part was 3 to 8 times the whole measured field."]}, "run_times": {"this_property": ["r²SCAN single point with electric field gradients (22 atoms, 5×5×5 k-mesh, spin-polarised): 26 s on 16 vCPUs (AMD EPYC)."]}}